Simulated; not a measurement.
{"formula": "Hf3FeAl3Si2", "space_group": "P-62m", "property": "electric field gradients and quadrupole couplings", "method": {"name": "r²SCAN", "program": "dft", "known_error": "In our tests on 74 crystals, none a known magnet or with a U, 83 quadrupole couplings lay typically 10% from the measured ones, but small ones can be far off, and in four salts with nearly degenerate d orbitals Fe's Mössbauer splittings were mostly 1.6 to 3 times too large."}, "notes": ["The gradients are for atoms at rest. Vzz is the tensor's principal value of largest size. A coupling is the size of eQVzz/h, for the isotope's tabulated quadrupole moment Q (Stone, IAEA, INDC(NDS)-0833, 2021).", "Spin–orbit coupling is left out, which can move the gradients at and beside Hf. In our tests it moved some heavy elements' by next to nothing, and Bi's in Bi₂Se₃ by over half.", "The remaining notes are on the crystal's structure and ground state.", "r²SCAN puts the magnetic metals Cr, Fe and Co too low in energy beside many of their compounds, so one that has been made can seem unstable, most of all where that element is among its competing phases.", "A non-collinear magnetic order, of which none was calculated, may be lower.", "r²SCAN can give a metal moments that are too large, or that the real one lacks, and can choose the wrong order."], "caution": "Some of these results are doubtful; see the notes after them.", "structure": {"cell": {"a": 6.542, "c": 3.896}, "sites": [["Hf", "3f", 0.4014, 0, 0], ["Fe", "1a", 0, 0, 0], ["Al", "3g", 0.7635, 0, 0.5], ["Si", "2d", "1/3", "2/3", 0.5]], "relaxed_in": "r²SCAN", "starting_structure": "a calculated one from the Alexandria database"}, "values": {"sites": {"Hf": {"Vzz_1e21_V_per_m2": -7.88, "asymmetry": 0.63, "isotope": "177Hf", "quadrupole_coupling_size_MHz": 642, "highest_NQR_line_MHz": 132}, "Fe": {"Vzz_1e21_V_per_m2": -0.5, "asymmetry": 0.0}, "Al": {"Vzz_1e21_V_per_m2": -2.23, "asymmetry": 0.15, "Vzz_axis": "along c", "isotope": "27Al", "quadrupole_coupling_size_MHz": 7.92, "highest_NQR_line_MHz": 2.37}, "Si": {"Vzz_1e21_V_per_m2": -1.72, "asymmetry": 0.0}}}, "ground_state": {"method": "r²SCAN", "program": "dft", "energy_above_hull_meV_per_atom": 60, "magnetic_order": "antiferromagnetic"}, "notes_on_the_results": {"notes": ["By Löwdin's projections, Al's p orbital along the axis of Vzz holds 0.92 electrons, and the two across it 0.72 each on average. These counts move charge from anions to cations, so they compare only between sites with like neighbours, and to about 0.03 electron. In our tests such counts followed large changes of a gradient, but not always those of about 10%.", "At Hf, Fe and Si, a coarser mesh of k-points may change the gradient by up to a quarter, or by 0.04 × 10²¹ V/m² where it is small.", "The gradients are those of the magnetic state, whose order, uneven filling of the orbitals or slight distortion can give a site a gradient or an asymmetry that the structure's symmetry forbids. Where it makes a site's atoms differ, the largest is given. Vzz runs from −1.72 to −1.60 at Si. An NQR line leaves out the hyperfine field of that order, which would split it."]}, "run_times": {"this_property": ["r²SCAN single point with electric field gradients, 2 runs (36 atoms, spin-polarised): 2.2 min (147 k-points) and 3.1 min (256 k-points) on 16 vCPUs (AMD EPYC).", "r²SCAN single point (36 atoms, 256 k-points, spin-polarised): 3.6 min on 16 vCPUs (AMD EPYC).", "Together these used 2.4 vCPU-hours."]}}